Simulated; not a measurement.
{"formula": "C14H11N2NdO11", "space_group": "P-1", "property": "band gap", "method": {"name": "HSE06, without phonons or spin–orbit coupling", "program": "our DFT code", "known_error": "In our tests on six semiconductors with 4f electrons in the core, HSE06's gap was narrower than the measured one, mostly an edge of absorption, by 0.35 eV on average and by up to 0.6."}, "notes": ["HSE06's band edges were sought on its k-mesh, at points where the ground state's bands lie at or near their edges, and where its own levels pointed to a narrower gap. So a place that symmetry doesn't fix is usually taken from those bands, and is only rough.", "Real 4f levels can lie within the gap, and absorb light below it.", "Coordinates of k are in the reciprocal axes of the conventional cell.", "The remaining notes are on the crystal's structure and ground state.", "Nd is calculated as trivalent, with its 4f electrons held in the core, so their moment and levels are left out. Its PAW file is pslibrary's, regenerated with an added f projector that was set by agreement with VASP."], "caution": "The crystal's structure or ground state is in some doubt; see the notes after the results.", "values": {"band_gap_eV": 3.81, "gap_type": "indirect, but nearly direct", "valence_top_at": "zone-boundary point k = (0.5, 0, −0.5)", "conduction_bottom_at": "near k = (−0.3, 0.03, 0.33)", "least_direct_gap_eV": 3.83, "least_direct_gap_at": "zone-boundary point k = (0.5, 0, −0.5)"}, "structure": {"cell": {"a": 9.017, "b": 9.281, "c": 9.221, "alpha": 85.65, "beta": 90.58, "gamma": 84.86}, "sites": [["N", "2i", 0.1231, 0.1652, 0.1677], ["N", "2i", 0.1355, 0.8784, 0.7199], ["H", "2i", 0.0139, 0.6609, 0.5266], ["H", "2i", 0.1332, 0.4024, 0.4149], ["H", "2i", 0.3025, 0.2428, 0.6766], ["H", "2i", 0.3167, 0.5058, 0.5383], ["H", "2i", 0.3218, 0.5844, 0.3327], ["H", "2i", 0.3274, 0.6763, 0.0656], ["H", "2i", 0.403, 0.3849, 0.4465], ["H", "2i", 0.4232, 0.6532, 0.9306], ["H", "2i", 0.4349, 0.0231, 0.5799], ["H", "2i", 0.4582, 0.8805, 0.1882], ["H", "2i", 0.4901, 0.1394, 0.1048], ["Nd", "2i", 0.0948, 0.6282, 0.8526], ["C", "2i", 0.057, 0.2641, 0.8246], ["C", "2i", 0.0542, 0.9984, 0.7556], ["C", "2i", 0.1029, 0.0273, 0.2099], ["C", "2i", 0.1183, 0.1315, 0.7526], ["C", "2i", 0.2207, 0.7769, 0.3044], ["C", "2i", 0.2261, 0.9225, 0.2259], ["C", "2i", 0.2555, 0.1392, 0.6858], ["C", "2i", 0.2585, 0.2046, 0.1359], ["C", "2i", 0.2719, 0.3644, 0.1], ["C", "2i", 0.2697, 0.886, 0.6621], ["C", "2i", 0.3299, 0.0173, 0.6341], ["C", "2i", 0.3528, 0.7445, 0.6274], ["C", "2i", 0.3645, 0.9621, 0.1812], ["C", "2i", 0.3826, 0.1048, 0.1357], ["O", "2i", 0.0369, 0.3716, 0.3862], ["O", "2i", 0.0402, 0.7508, 0.08], ["O", "2i", 0.1143, 0.3795, 0.7872], ["O", "2i", 0.1353, 0.7565, 0.4042], ["O", "2i", 0.1492, 0.445, 0.0764], ["O", "2i", 0.2981, 0.6286, 0.6743], ["O", "2i", 0.3156, 0.4592, 0.4456], ["O", "2i", 0.322, 0.678, 0.2638], ["O", "2i", 0.3274, 0.7003, 0.9609], ["O", "2i", 0.3967, 0.409, 0.0961], ["O", "2i", 0.4678, 0.752, 0.5546]], "relaxed_in": "r²SCAN+rVV10", "starting_structure": "a measured one from the Crystallography Open Database"}, "ground_state": {"method": "r²SCAN+rVV10", "program": "our DFT code", "energy_above_hull_meV_per_atom": 161, "band_gap_eV": 2.98, "magnetic_order_without_4f_moments": "none"}, "notes_on_the_results": {"notes": ["At their nearest, the two edges' k-points lie 0.18 Å⁻¹ apart.", "The remaining notes are on the crystal's structure and ground state.", "The crystal's relaxation moved far from the starting structure.", "Its volume ends 5% smaller than in the measured structure from which it began. The calculation leaves out thermal and zero-point expansion."]}, "run_times": {"this_property": ["Our DFT code, HSE06 single point with band energies (78 atoms, 12 k-points, bands at 7 k-points): 9.6 min on 32 vCPUs (AMD EPYC)."]}}